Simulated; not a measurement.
{"formula": "Mg2VPt3Sb3", "space_group": "Cc", "property": "orbital make-up of the electronic states", "method": {"name": "r²SCAN, with Löwdin's projections of the states", "program": "our DFT code", "known_error": "In our tests on 61 crystals, our DFT code and VASP agreed within 0.05 eV on a centre and 1 point on a share nine times in ten, but another choice of orbitals often changes a share by 10 to 60% of itself, and typically moves a centre by 0.1 eV, or by 0.3 for an early metal's d and 0.7 for a metal's p."}, "notes": ["Our DFT code projects the states on free atoms' orbitals, made orthogonal by Löwdin's method, and our own script averages over energy, so counts and shares are approximate.", "A shell's centre is the mean energy of the middle 80% of its filled states, over all its element's atoms, and its marks are the means around their 10% and 90% points. Its count includes its share of the bonds, so a formally empty shell has one too.", "Energies are from the valence-band top, and states are counted down to −12 eV, or −17 for V 3d, Sb 5s and Sb 5p. A shell may have gaps between its marks, so its centre is a mean and needn't be a level. Weight in a distant band can pull a mark far out, and the centre too.", "The shares of the highest filled and the lowest empty state are means over any states that are degenerate with them. Those within 0.3 eV can differ, since a flatter band nearby can outweigh that state.", "The rest of the states lies in shells that aren't named, such as most elements' outer s, or in no orbital, as between the atoms. Most metals' empty p shells aren't projected on, so their neighbours' counts and shares take in part of that weight.", "These states are calculated without spin–orbit coupling, which would split Pt 5d and Sb 5p."], "caution": "The crystal's structure or ground state is in some doubt; see the notes after the results.", "values": {"filled_shells": {"V 3d": {"electrons_per_atom": 3.8, "centre_eV": -2.05, "lower_mark_eV": -5.0, "upper_mark_eV": -0.3}, "Pt 5d": {"electrons_per_atom": 9.1, "centre_eV": -4.21, "lower_mark_eV": -5.7, "upper_mark_eV": -2.4}, "Sb 5s": {"electrons_per_atom": 1.7, "centre_eV": -10.22, "lower_mark_eV": -11.4, "upper_mark_eV": -4.2}, "Sb 5p": {"electrons_per_atom": 3.9, "centre_eV": -3.89, "lower_mark_eV": -6.5, "upper_mark_eV": -1.0}}, "shares_within_0.3_eV_of_the_valence_band_top_percent": {"V 3d": 46, "Sb 5p": 25, "Pt 5d": 18, "Sb 5s": 1, "the rest": 11}, "shares_within_0.3_eV_of_the_conduction_band_bottom_percent": {"V 3d": 75, "Pt 5d": 10, "Sb 5p": 5, "Sb 5s": 5, "the rest": 5}, "shares_of_the_highest_filled_state_percent": {"V 3d": 46, "Sb 5p": 28, "Pt 5d": 15, "the rest": 10}, "shares_of_the_lowest_empty_state_percent": {"V 3d": 86, "Pt 5d": 6, "Sb 5p": 3, "Sb 5s": 2, "the rest": 3}}, "structure": {"cell": {"a": 7.618, "b": 13.183, "c": 7.64, "beta": 109.54}, "sites": [["Mg", "4a", 0, 0.0834, 0], ["Mg", "4a", 0.007, 0.2516, 0.5005], ["V", "4a", 0.0068, 0.4177, 0.0029], ["Pt", "4a", 0.3596, 0.4159, 0.1205], ["Pt", "4a", 0.3882, 0.2385, 0.6218], ["Pt", "4a", 0.3927, 0.0727, 0.1383], ["Sb", "4a", 0.2445, 0.0839, 0.7575], ["Sb", "4a", 0.2592, 0.2444, 0.2501], ["Sb", "4a", 0.2619, 0.4112, 0.7482]], "relaxed_in": "r²SCAN", "starting_structure": "a calculated one from the Open Quantum Materials Database"}, "ground_state": {"method": "r²SCAN", "program": "our DFT code", "energy_above_hull_meV_per_atom": 5, "magnetic_order": "none"}, "notes_on_the_results": {"notes": ["The remaining notes are on the crystal's structure and ground state.", "The ground state's band edges weren't searched for again with spin–orbit coupling, so its gap with that may be too wide.", "Without spin–orbit coupling, a narrow gap in r²SCAN of a compound of Sb, Te, Hg or Tl can be too wide as well as too narrow."]}, "run_times": {"this_property": ["Our DFT code, r²SCAN single point with density of states (18 atoms, 100 k-points, 648-point k-mesh for the density of states): 4.1 min on 16 vCPUs (Intel Xeon)."]}}